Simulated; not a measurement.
{"series": "Y through sheets with a divacancy", "what_changes": "the sheet", "about": "These values are gathered from the members' own records, and the series may have further members that aren't given here. A pair of members is compared in the methods that have both. The methods disagree on it if two put it in opposite orders, each by more than any stated margin, and it's otherwise too close to tell if one is within that margin. Signs are counted likewise. A percentage is null where the mean size is within the margin. Agreement between methods doesn't show that they're right.", "quantities": [{"quantity": "the barrier for one neutral atom to pass through, from where it lands on the upper face (0 where it falls into the opening; a low one can hide a deep trap, as it leaves out the energy to get away), in eV", "methods_and_checks": ["Plane-wave PAW DFT in our DFT code, on a neutral, free-standing sheet. r²SCAN+rVV10 (in TaS₂ and NbS₂, rev-vdW-DF2) relaxed the minima and paths, which the learned potential PET-MAD-S 1.6 proposed, and the other functionals are single points at its structures. The barriers are unchecked, as we found no measured one for a metal's passage through a known opening. Against related measurements, mostly on supported sheets or bulk crystals, r²SCAN+rVV10 missed two of our marks. Taking a top under the free atom's energy plus 0.3 eV as passable, it gave 4 of 5 reported outcomes (3 of them inferred with DFT's help), but not the only one that was blocked, Au at bilayer silica. For K on graphene it gave a binding 46% (0.46 eV) stronger, and a height just over 7% lower, than those on graphite, against marks of 25% and 7%. It met our marks on 6 bond lengths in graphene's holes (1.2% off on average; 4 are EXAFS fits of N-doped carbon powders) and on adatoms' sites and magnetism (5 of 6 right, but not Co's site). The search can miss a lower path or minimum. A second one, with other random starts and twice the effort, moved 5 of 58 random cases' barriers by over 0.1 eV: one down by 0.4 eV (53%), and four up by 8 to 14%. Another learned potential led DFT to a barrier over 0.1 eV lower in 2 of 27 (by 4 to 5%), and to such a deeper minimum in 1 of 28 (by 7% of its binding). Cells about twice as large moved 10 barriers by 0.05 eV on average (1.5% of their mean, but 45% of the smallest), and their binding energies by up to 7%, though the cases that depend most on the k-mesh weren't among them. In 4 cases VASP, on the same structures, differed by up to 0.02 eV in the barrier (at most 8%) and up to 0.13 eV in the binding energy (29% of that one)."], "members": [{"member": "graphene", "note": "In r²SCAN+rVV10 the opening holds the atom 4.0 eV more tightly than the perfect sheet does, so getting away costs more than passing.", "r²SCAN+rVV10": 2.32, "HSE06+rVV10": 2.43, "rev-vdW-DF2": 2.25, "RPBE": 2.16}, {"member": "monolayer h-BN", "note": "In r²SCAN+rVV10 the opening holds the atom 7.9 eV more tightly than the perfect sheet does, so getting away costs more than passing.", "r²SCAN+rVV10": 2.09, "HSE06+rVV10": 2.1, "rev-vdW-DF2": 2.24, "RPBE": 2.19}], "agreement": {"margin": 0.1, "all methods": {"on_each_member's_sign": {"agree": 2, "disagree": 0}, "on_each_pair's_order": {"agree": 0, "disagree": 0, "too_close_to_tell": 1}}, "HSE06+rVV10 against r²SCAN+rVV10": {"on_each_member's_sign": {"agree": 2, "disagree": 0}, "on_each_pair's_order": {"agree": 1, "disagree": 0}, "mean_difference": 0.06, "mean_absolute_difference_as_percent_of_the_mean_size": 2.7, "mean_absolute_difference_in_changes_between_members_as_percent_of_their_mean_size": 43.5}, "rev-vdW-DF2 against r²SCAN+rVV10": {"on_each_member's_sign": {"agree": 2, "disagree": 0}, "on_each_pair's_order": {"agree": 0, "disagree": 0, "too_close_to_tell": 1}, "mean_difference": 0.04, "mean_absolute_difference_as_percent_of_the_mean_size": 5.0, "mean_absolute_difference_in_changes_between_members_as_percent_of_their_mean_size": 95.7}, "RPBE against r²SCAN+rVV10": {"on_each_member's_sign": {"agree": 2, "disagree": 0}, "on_each_pair's_order": {"agree": 0, "disagree": 0, "too_close_to_tell": 1}, "mean_difference": -0.03, "mean_absolute_difference_as_percent_of_the_mean_size": 5.9, "mean_absolute_difference_in_changes_between_members_as_percent_of_their_mean_size": 113.0}}}, {"quantity": "the atom's binding energy in the deepest minimum that was found at the opening with the sheet's atoms in their places, from the free atom (positive where it binds), in eV", "methods_and_checks": ["Plane-wave PAW DFT in our DFT code, on a neutral, free-standing sheet. r²SCAN+rVV10 (in TaS₂ and NbS₂, rev-vdW-DF2) relaxed the minima and paths, which the learned potential PET-MAD-S 1.6 proposed, and the other functionals are single points at its structures. The barriers are unchecked, as we found no measured one for a metal's passage through a known opening. Against related measurements, mostly on supported sheets or bulk crystals, r²SCAN+rVV10 missed two of our marks. Taking a top under the free atom's energy plus 0.3 eV as passable, it gave 4 of 5 reported outcomes (3 of them inferred with DFT's help), but not the only one that was blocked, Au at bilayer silica. For K on graphene it gave a binding 46% (0.46 eV) stronger, and a height just over 7% lower, than those on graphite, against marks of 25% and 7%. It met our marks on 6 bond lengths in graphene's holes (1.2% off on average; 4 are EXAFS fits of N-doped carbon powders) and on adatoms' sites and magnetism (5 of 6 right, but not Co's site). The search can miss a lower path or minimum. A second one, with other random starts and twice the effort, moved 5 of 58 random cases' barriers by over 0.1 eV: one down by 0.4 eV (53%), and four up by 8 to 14%. Another learned potential led DFT to a barrier over 0.1 eV lower in 2 of 27 (by 4 to 5%), and to such a deeper minimum in 1 of 28 (by 7% of its binding). Cells about twice as large moved 10 barriers by 0.05 eV on average (1.5% of their mean, but 45% of the smallest), and their binding energies by up to 7%, though the cases that depend most on the k-mesh weren't among them. In 4 cases VASP, on the same structures, differed by up to 0.02 eV in the barrier (at most 8%) and up to 0.13 eV in the binding energy (29% of that one)."], "members": [{"member": "graphene", "r²SCAN+rVV10": 5.79, "HSE06+rVV10": 5.82, "rev-vdW-DF2": 5.21, "RPBE": 4.3}, {"member": "monolayer h-BN", "r²SCAN+rVV10": 8.51, "HSE06+rVV10": 8.67, "rev-vdW-DF2": 8.36, "RPBE": 7.66}], "agreement": {"margin": 0.1, "all methods": {"on_each_member's_sign": {"agree": 2, "disagree": 0}, "on_each_pair's_order": {"agree": 1, "disagree": 0}}, "HSE06+rVV10 against r²SCAN+rVV10": {"on_each_member's_sign": {"agree": 2, "disagree": 0}, "on_each_pair's_order": {"agree": 1, "disagree": 0}, "mean_difference": 0.095, "mean_absolute_difference_as_percent_of_the_mean_size": 1.3, "mean_absolute_difference_in_changes_between_members_as_percent_of_their_mean_size": 4.8}, "rev-vdW-DF2 against r²SCAN+rVV10": {"on_each_member's_sign": {"agree": 2, "disagree": 0}, "on_each_pair's_order": {"agree": 1, "disagree": 0}, "mean_difference": -0.365, "mean_absolute_difference_as_percent_of_the_mean_size": 5.1, "mean_absolute_difference_in_changes_between_members_as_percent_of_their_mean_size": 15.8}, "RPBE against r²SCAN+rVV10": {"on_each_member's_sign": {"agree": 2, "disagree": 0}, "on_each_pair's_order": {"agree": 1, "disagree": 0}, "mean_difference": -1.17, "mean_absolute_difference_as_percent_of_the_mean_size": 16.4, "mean_absolute_difference_in_changes_between_members_as_percent_of_their_mean_size": 23.5}}}]}